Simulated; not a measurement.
{"title": "HF breaking the last Si–O back bond of (*O)SiF₃, with NH₃ as the proton's relay, on amorphous SiO₂ with 4.1 F per nm² (after 1 HF), at site 2", "sort": "cleavage of the last back bond", "process": "chemical etching, by neutral molecules or atoms in a vacuum, with no ions, light or solvent", "equation": "(*O)SiF₃ + HF(g) + NH₃(g) → *OH + NH₃(g) + SiF₄(g)", "notation": "A star marks an atom that is bound to the rest of the solid, a dot a dangling bond, and (g) one molecule or atom in the gas.", "surface": "amorphous SiO₂ with 4.1 F per nm². The surface had already been through (*O)₂SiF₂ + HF(g) → (*O)SiF₃ + *OH. Each earlier step gave the lowest such product that a search found, whatever its barrier. The values are those of this slab's site 2 alone, and a glass's other sites can differ widely, even with the same formula.", "molecules": ["HF, hydrogen fluoride", "NH₃, ammonia"], "series": [{"series": "A molecule breaks one of a surface atom's bonds (the etchant: HF; the surface: amorphous SiO₂ with 4.1 F per nm²; the site: 2; the bond: to *O (a back bond); the atom's end groups: F₃; the atom's bonds to the solid: 1; the earlier steps: 1 × HF)", "what_changes": "the proton's relay", "here": "NH₃"}, {"series": "A molecule breaks one of a surface atom's bonds (the etchant: HF; the proton's relay: NH₃; the atom's end groups: F₃; the atom's bonds to the solid: 1; the earlier steps: 1 × HF; the kind of bond: one to the solid)", "what_changes": "the surface and its site", "here": "amorphous SiO₂ with 4.1 F per nm²; site 2; (*O)SiF₃; bond to *O (a back bond)"}, {"series": "A molecule breaks one of a surface atom's bonds (the etchant: HF; the proton's relay: NH₃; the surface: amorphous SiO₂ with 4.1 F per nm²; the site: 2; the atom's end groups at first: F₂; the kind of bond: one to the solid; the earlier steps' gas: HF)", "what_changes": "the number of earlier steps on that atom", "here": "1, (*O)SiF₃, bond to *O (a back bond)"}], "method": {"slab": "The slab was cut from a glass that the learned potential PET-MAD-S 1.6 quenched from the melt, and that r²SCAN+rVV10 relaxed to zero stress. Its lower part is held, and the cut bonds there are capped with H or OH. That potential chose which silanols to condense, and annealed the top, and r²SCAN+rVV10 then chose among several forms. F took the place of every silanol's OH, and one Si bears two. For this record DFT relaxed all but the 34 held atoms of the slab's 97 (Si₂₉H₇O₅₄F₇), in a periodic cell of 12.05 by 12.04 Å at 91° (1.45 nm²) that is 27.5 Å high. The cell's sides and the held atoms' places were set beforehand, with our DFT code, another plane-wave PAW code.", "dft": "Plane-wave PAW DFT in VASP 6.6.1, with a cutoff of 500 eV, the Γ point alone, Gaussian smearing of 0.01 eV and a dipole correction. Each gas is one molecule in a box, at the same cutoff. The PAW datasets are VASP's F_GW_new, H_GW, N_GW_new, O_GW_new and Si, whose projectors are applied in real space on slabs. Structures were converged on r²SCAN+rVV10's own forces, to 0.03 eV/Å unless a doubt says otherwise, by our optimiser, in which a learned potential only chooses the next point. Each energy is then a single point from a fresh start, with its total moment held at a whole number. Where a closed shell on a slab had orbitals that polarise easily, or a narrow gap, a start with opposed moments was tried too, and a triplet if that won, if the gap was narrow or, in r²SCAN+rVV10, if one atom had filled and empty levels close together. A molecule with a small gap was tried at other total moments. Other methods began from r²SCAN+rVV10's moments, and on a slab kept an open shell's total. The lowest state is given, and that search can miss a lower one. The values in HSE06-D3(BJ), rev-vdW-DF2 and RPBE are such single points on r²SCAN+rVV10's structures, and not those methods' own minima or saddles. RPBE has no dispersion term, so can put a state that dispersion binds, as it does a large adsorbed molecule, far too high. Short launches in RPBE start each run, seed its spins, and print the charges of r²SCAN+rVV10's orbitals, which they then hold still. Their energies and forces, of which VASP can warn, aren't used. HSE06's exact exchange is on VASP's coarser grid (PRECFOCK = Fast), which by an estimate puts about 1% of such cases off by 0.02 to 0.05 eV, or over 10% of a small value.", "search": "Paths were searched with the potential PET-MAD (PET-MAD-S 1.6, learned from r²SCAN without spin), with D3(BJ) added. From 1 choice of reacting atoms it relaxed 179 poses with the bonds half made, tried to climb from 26 of them to saddles, and drove the bonds from 16 other starts, and found 19 paths, repeats included. 4 of the lowest paths were then tried in DFT. The record gives one that runs downhill from the gas if there is one, and otherwise the lowest, preferring those without side reactions. Each saddle has a negative curvature in DFT, and was followed down on both sides. A lower path, or another reaction altogether, may exist. Any barrier between the gas and the path's start wasn't searched for in DFT. Beside those counts, a second search from 39 new starts, with another learned potential, offered DFT two further paths. The lowest product was also sought by a second search, from new starts. Adsorbed forms were then sought again, by 234 relaxations on PET-MAD, this time also keeping those in which a proton passes to a base. DFT relaxed none of the new forms.", "clusters": "A value “on a cluster” is the slab's in HSE06-D3(BJ), plus the named method's less HSE06-D3(BJ)'s on H7F4NOSi2, which is cut from each structure around the reacting atoms, with H on its 3 cut bonds. A gas is its own cluster. Those runs are PySCF's, all-electron and scalar-relativistic (X2C), with density fitting and no counterpoise correction. The functionals are in x2c-TZVPPall with added diffuse functions, and the VV10 and rVV10 terms are evaluated on densities that were converged without them. CCSD(T) is on restricted Hartree–Fock orbitals in x2c-TZVPPall, with a frozen core, and without the empty natural orbitals that MP2 and HSE06 hardly fill. MP2 adds those orbitals and the step to x2c-QZVPPall with diffuse functions, without extrapolating. Whatever the cluster leaves out, such as most of a molecule's binding by dispersion, stays the hybrid's. As a test of the cut, the change from r²SCAN+rVV10 to HSE06-D3(BJ) in the reaction energy differs by 0.03 eV between cluster and slab, or 15% of that value. In six steps of deposition, ωB97M-V's values on a cluster lay a mean 0.07 eV (6%) from its values on the whole slab in our DFT code, mostly binding more, and 0.19 eV (25%) for one adsorption.", "zero_point_terms": "They are harmonic, from the vibrations of 12 atoms at and around the reacting bonds, with all the others held. DFT's are from central differences of 0.03 Å, which soften the turning of an X–H, so that a free H₂'s or HF's reads up to about 200i cm⁻¹. "}, "known_errors": ["Where 17 saddles from the same search were set against experiments, mostly for small molecules on silicon and metals, r²SCAN+rVV10's energy from the gas was off by 0.38 eV on average (70% of their mean size), and too low in 16. Against seven measured activation energies of eliminations from silanes, halodisilanes and germanes in the gas, r²SCAN+rVV10 with zero-point terms was off by 0.18 eV on average (8%), and missed our mark on the changes between like reactions (0.28 eV off, or about 100% of their mean size). On those molecules ωB97M-V (7%) and CCSD(T) (5%) met our marks. The highest step of one atom's removal didn't predict the measured activation energies of eight whole etches of Si and SiO₂, and missed our mark. Three of those, all by halogens or their atoms, had a stage for which no path to a stable product was found, and the other five were off by 0.8 eV on average (about 80%). These checks, and any counts of repeated searches, are from calculations in our DFT code, another code. The quickest 26 of 28 steps that were searched afresh in both codes had the same sort of outcome, though in one a search found only a part of the path. Their r²SCAN+rVV10 barriers and other energies differed by a mean 0.018 eV (under 2%), and by at most 0.05 eV but for two reaction energies (0.13 and 0.28 eV), whose searches probably found different products. The other 2 weren't compared.", "In a random 44 steps with a whole barrier, a harder search from another seed moved that by a mean 0.04 eV (3%), and lowered no highest saddle by over 0.05 eV, but in two it found only a barrier 0.3 or 0.5 eV (5 or 48%) higher. Of eight with a partial or stray path, it lowered one by 1.05 eV (75% of those barriers' mean). Of 11 with no barrier, it gave a saddle in one. ", "Energies are electronic ones, extrapolated to no smearing, with no zero-point, thermal or entropy terms and no spin–orbit coupling. They hold for this slab and coverage, and the slab's size wasn't varied for this case.", "A lower adsorbed form may still lie nearby. ", "A surface that earlier steps prepared may not be in its lowest form. "], "doubts": ["Some of these results are doubtful; see the notes after them."], "reacting_bonds": {"mechanism_searched": "The reacting Si atom gains F, and the O atom from which it parts gains H. The proton goes by way of NH₃, which takes it and gives up one of its own.", "site_and_mechanism": "by a relay", "bonds_to_form": ["Si72–F98", "N100–H99", "O70–H101"], "bonds_to_break": ["F98–H99", "N100–H101", "Si72–O70"]}, "outcome": "One saddle was found on the path. The step's largest rise is from the adsorbed complex to the products apart.", "values": [{"quantity": "barrier, for a later part of the step", "definition": "The energy of the saddle less that of the adsorbed complex. The path itself starts 0.08 eV above the latter, and no barrier between those two was calculated.", "eV": {"r²SCAN+rVV10": 0.17, "CCSD(T) on a cluster": 0.1, "HSE06-D3(BJ)": 0.11, "rev-vdW-DF2": 0.09, "RPBE": -0.05, "ωB97M-V on a cluster": 0.07}, "agreement": "The slab's 3 methods with dispersion span 0.08 eV, or 47% of r²SCAN+rVV10's value. RPBE, without dispersion, has the opposite sign to r²SCAN+rVV10.", "zero_point_term_to_add_eV": {"r²SCAN+rVV10": 0.03}}, {"quantity": "saddle's energy from the gas, for a later part of the step", "definition": "The energy of the saddle less that of the reactants apart. It's negative where the saddle lies below the gas's level.", "eV": {"r²SCAN+rVV10": -1.26, "CCSD(T) on a cluster": -0.95, "HSE06-D3(BJ)": -1.09, "rev-vdW-DF2": -1.16, "RPBE": -0.49, "ωB97M-V on a cluster": -1.07}, "agreement": "The slab's 3 methods with dispersion agree on the sign, and span 0.17 eV, or 13% of r²SCAN+rVV10's value. RPBE, without dispersion, has the same sign as r²SCAN+rVV10.", "zero_point_term_to_add_eV": {"r²SCAN+rVV10": 0.18}}, {"quantity": "reverse barrier, for a part of the step", "definition": "The energy of the saddle less that of the path's end.", "eV": {"r²SCAN+rVV10": 0.11, "CCSD(T) on a cluster": 0.23, "HSE06-D3(BJ)": 0.18, "rev-vdW-DF2": 0.12, "RPBE": 0.37, "ωB97M-V on a cluster": 0.16}, "agreement": "The slab's 3 methods with dispersion span 0.07 eV, or 64% of r²SCAN+rVV10's value.", "zero_point_term_to_add_eV": {"r²SCAN+rVV10": 0.02}}, {"quantity": "largest rise", "definition": "Each method's own largest rise from one state to a later one, between the reactants and the products, among the states that it calculated. In r²SCAN+rVV10 it's from the adsorbed complex to the products apart.", "eV": {"r²SCAN+rVV10": 1.24, "CCSD(T) on a cluster": 0.98, "HSE06-D3(BJ)": 1.09, "rev-vdW-DF2": 1.04, "RPBE": 0.24, "ωB97M-V on a cluster": 1.03}, "agreement": "The slab's 3 methods with dispersion span 0.20 eV, or 16% of r²SCAN+rVV10's value.", "zero_point_term_to_add_eV": {"r²SCAN+rVV10": -0.1}}, {"quantity": "adsorption energy", "definition": "The energy of the adsorbed complex less that of the reactants apart. It's negative where the gas binds, before it reacts. Only places near the reacting sites were searched.", "eV": {"r²SCAN+rVV10": -1.44, "CCSD(T) on a cluster": -1.04, "HSE06-D3(BJ)": -1.2, "rev-vdW-DF2": -1.25, "RPBE": -0.44, "ωB97M-V on a cluster": -1.14}, "agreement": "The slab's 3 methods with dispersion agree on the sign, and span 0.24 eV, or 17% of r²SCAN+rVV10's value. RPBE, without dispersion, has the same sign as r²SCAN+rVV10.", "zero_point_term_to_add_eV": {"r²SCAN+rVV10": 0.16}}, {"quantity": "reaction energy", "definition": "The energy of the products apart less that of the reactants apart. It's negative where the step releases energy. The surface after was relaxed from this path's end, and may not be in its lowest form.", "eV": {"r²SCAN+rVV10": -0.2, "CCSD(T) on a cluster": -0.19, "HSE06-D3(BJ)": -0.18, "rev-vdW-DF2": -0.24, "RPBE": -0.62, "ωB97M-V on a cluster": -0.2}, "agreement": "The slab's 3 methods with dispersion agree on the sign, and span 0.06 eV, or 30% of r²SCAN+rVV10's value. RPBE, without dispersion, has the same sign as r²SCAN+rVV10.", "zero_point_term_to_add_eV": {"r²SCAN+rVV10": 0.06}}, {"quantity": "reaction energy to the lowest product found", "definition": "The same equation's energy, to the lowest product of a separate search over sites and conformers, which a learned potential proposed and DFT relaxed. No path to that product was calculated. This case's series take this value. Its route or site: by a relay. In it O70 is bonded to H101 and Si79; H101 is bonded to O70.", "eV": {"r²SCAN+rVV10": -0.27, "HSE06-D3(BJ)": -0.23, "rev-vdW-DF2": -0.3, "RPBE": -0.63}, "agreement": "The slab's 3 methods with dispersion agree on the sign, and span 0.07 eV, or 26% of r²SCAN+rVV10's value. RPBE, without dispersion, has the same sign as r²SCAN+rVV10."}, {"quantity": "reaction energy before anything leaves", "definition": "The energy of the path's end less that of the reactants apart.", "eV": {"r²SCAN+rVV10": -1.38, "CCSD(T) on a cluster": -1.18, "HSE06-D3(BJ)": -1.27, "rev-vdW-DF2": -1.28, "RPBE": -0.86, "ωB97M-V on a cluster": -1.23}, "agreement": "The slab's 3 methods with dispersion agree on the sign, and span 0.11 eV, or 8% of r²SCAN+rVV10's value. RPBE, without dispersion, has the same sign as r²SCAN+rVV10.", "zero_point_term_to_add_eV": {"r²SCAN+rVV10": 0.16}}, {"quantity": "desorption energy of what leaves", "definition": "The energy of the products apart less that of the path's end. It includes the surface's relaxation afterwards, and no barrier to it was searched for.", "eV": {"r²SCAN+rVV10": 1.18, "CCSD(T) on a cluster": 0.98, "HSE06-D3(BJ)": 1.09, "rev-vdW-DF2": 1.04, "RPBE": 0.24, "ωB97M-V on a cluster": 1.03}, "agreement": "The slab's 3 methods with dispersion agree on the sign, and span 0.14 eV, or 12% of r²SCAN+rVV10's value. RPBE, without dispersion, has the same sign as r²SCAN+rVV10.", "zero_point_term_to_add_eV": {"r²SCAN+rVV10": -0.1}}], "notes": ["No rate is given, since the barrier or the vibrations that were calculated don't support one."], "states": {"about": "All of these are r²SCAN+rVV10's, unless a key names another method. An atom's number is its place in the cell, and a bonded neighbour is any atom within about 1.3 times the sum of the covalent radii, which at a saddle can be a mere contact. Energies count from the surface before the step, with any arriving gas far away. An imaginary wavenumber is from DFT's curvature along a direction that the optimiser's model gave, so its size is roughly a lower limit. Stiff vibrations are the harmonic ones above 1300 cm⁻¹, of the atoms around the reacting bonds alone. A slab's gap and edges are those of the whole thin slab at its k-points, surface states and underside included, so they aren't the material's own. Where a molecule has no bound empty level, its LUMO is a state of its box. The dipole is the whole cell's, and is positive where its positive end is on top. Bader's charges are from VASP's smooth valence density, in basins that critic2 found, and in tests lay up to 0.23 e from those of our DFT code (about 6% of Si's, and 10% of H's). ", "in_order": [{"state": "the surface before the step", "is": "a minimum", "lengths_Å": {"Si72–O70": 1.61}, "bonded_neighbours_Å": {"O70": "Si79 1.60, Si72 1.61", "Si72": "F96 1.56, F93 1.57, F92 1.57, O70 1.61"}, "bader_charges_e": {"O70": -1.61, "Si72": 3.28}, "gap_eV": {"r²SCAN+rVV10": 6.46, "HSE06-D3(BJ)": 7.63}, "band_edges_from_the_vacuum_eV": {"r²SCAN+rVV10": {"highest_filled": -8.87, "lowest_empty": -2.41}, "HSE06-D3(BJ)": {"highest_filled": -9.85, "lowest_empty": -2.22}}, "dipole_e_Å": -0.9, "angles_deg": {"Si72–O70–Si79": 138}}, {"state": "the first arriving gas", "is": "a molecule of HF", "lengths_Å": {"F98–H99": 0.92}, "stiff_vibrations_per_cm": [4055], "bonded_neighbours_Å": {"F98": "H99 0.92", "H99": "F98 0.92"}, "bader_charges_e": {"F98": -0.77, "H99": 0.77}, "homo_lumo_gap_eV": {"r²SCAN+rVV10": 9.72, "HSE06-D3(BJ)": 10.73}}, {"state": "the second arriving gas", "is": "a molecule of NH₃", "lengths_Å": {"N100–H101": 1.01}, "stiff_vibrations_per_cm": [1663, 1665, 3449, 3570, 3574], "bonded_neighbours_Å": {"N100": "H102 1.01, H101 1.01, H103 1.01", "H101": "N100 1.01"}, "bader_charges_e": {"N100": -1.23, "H101": 0.41}, "homo_lumo_gap_eV": {"r²SCAN+rVV10": 6.21, "HSE06-D3(BJ)": 6.75}}, {"state": "the adsorbed complex", "is": "a minimum off the path, the lowest that was found with the gas whole, which may lie at another site", "energy_eV": -1.44, "lengths_Å": {"N100–H99": 1.33, "F98–H99": 1.11, "N100–H101": 1.01, "F98–H97": 1.87, "F98–Si79": 2.95}, "stiff_vibrations_per_cm": [1385, 1412, 1455, 1651, 1666, 3455, 3564, 3582], "bonded_neighbours_Å": {"Si79": "F95 1.58, O70 1.60, O68 1.63, O80 1.63", "H97": "O60 0.97", "F98": "H99 1.11", "H99": "F98 1.11, N100 1.33", "N100": "H101 1.01, H102 1.01, H103 1.02, H99 1.33", "H101": "N100 1.01"}, "bader_charges_e": {"Si79": 3.26, "H97": 0.7, "F98": -0.81, "H99": 0.67, "N100": -1.29, "H101": 0.48, "sum over the atoms from the gas": 0.03}, "gap_eV": {"r²SCAN+rVV10": 6.4, "HSE06-D3(BJ)": 7.49}, "dipole_e_Å": -0.18}, {"state": "the path's start", "is": "a minimum", "energy_eV": -1.36, "lengths_Å": {"Si72–F98": 1.62, "N100–H99": 1.02, "O70–H101": 1.61, "F98–H99": 2.32, "N100–H101": 1.07, "Si72–O70": 1.9}}, {"state": "the saddle", "is": "a saddle", "energy_eV": -1.26, "lengths_Å": {"Si72–F98": 1.59, "N100–H99": 1.02, "O70–H101": 1.37, "F98–H99": 2.45, "N100–H101": 1.16, "Si72–O70": 2.37}, "angles_deg": {"H99–F98–Si72": 111, "O70–Si72–F98": 78, "F98–H99–N100": 109, "H101–N100–H99": 108, "N100–H101–O70": 174, "Si72–O70–H101": 95}, "stiff_vibrations_per_cm": [1500, 1554, 1575, 1700, 1727, 3407, 3510, 3550], "bonded_neighbours_Å": {"O70": "Si79 1.59", "Si72": "F92 1.57, F96 1.57, F93 1.58, F98 1.59", "F98": "Si72 1.59", "H99": "N100 1.02", "N100": "H99 1.02, H102 1.02, H103 1.02, H101 1.16", "H101": "N100 1.16"}, "bader_charges_e": {"O70": -1.5, "Si72": 3.29, "F98": -0.84, "H99": 0.51, "N100": -1.31, "H101": 0.59}, "gap_eV": {"r²SCAN+rVV10": 6.25, "HSE06-D3(BJ)": 7.34}, "dipole_e_Å": -0.06}, {"state": "the path's end", "is": "a minimum", "energy_eV": -1.38, "lengths_Å": {"Si72–F98": 1.57, "N100–H99": 1.01, "O70–H101": 1.06, "F98–H99": 2.41, "N100–H101": 1.51, "Si72–O70": 3.11}, "stiff_vibrations_per_cm": [1381, 1647, 1654, 2083, 3461, 3579, 3580], "bonded_neighbours_Å": {"O70": "H101 1.06, Si79 1.60", "Si72": "F92 1.55, F96 1.56, F93 1.56, F98 1.57", "F98": "Si72 1.57", "H99": "N100 1.01", "N100": "H102 1.01, H99 1.01, H103 1.01", "H101": "O70 1.06"}, "bader_charges_e": {"O70": -1.5, "Si72": 3.29, "F98": -0.83, "H99": 0.46, "N100": -1.28, "H101": 0.65}, "gap_eV": {"r²SCAN+rVV10": 6.32, "HSE06-D3(BJ)": 7.43}, "dipole_e_Å": -0.14}, {"state": "the surface after the step", "is": "a minimum", "lengths_Å": {"O70–H101": 0.96}, "stiff_vibrations_per_cm": [3834], "bonded_neighbours_Å": {"O70": "H101 0.96, Si79 1.62", "H101": "O70 0.96"}, "bader_charges_e": {"O70": -1.5, "H101": 0.72}, "gap_eV": {"r²SCAN+rVV10": 6.42, "HSE06-D3(BJ)": 7.54}, "band_edges_from_the_vacuum_eV": {"r²SCAN+rVV10": {"highest_filled": -8.33, "lowest_empty": -1.9}, "HSE06-D3(BJ)": {"highest_filled": -9.3, "lowest_empty": -1.76}}, "dipole_e_Å": -0.47}, {"state": "the first leaving gas", "is": "a molecule of NH₃", "lengths_Å": {"N100–H99": 1.01}, "stiff_vibrations_per_cm": [1664, 1665, 3450, 3570, 3574], "bonded_neighbours_Å": {"H99": "N100 1.01", "N100": "H99 1.01, H102 1.01, H103 1.01"}, "bader_charges_e": {"H99": 0.42, "N100": -1.23}, "homo_lumo_gap_eV": {"r²SCAN+rVV10": 6.21, "HSE06-D3(BJ)": 6.76}}, {"state": "the second leaving gas", "is": "a molecule of SiF₄", "lengths_Å": {"Si72–F98": 1.56}, "bonded_neighbours_Å": {"Si72": "F96 1.56, F93 1.56, F92 1.56, F98 1.56", "F98": "Si72 1.56"}, "bader_charges_e": {"Si72": 3.3, "F98": -0.82}, "homo_lumo_gap_eV": {"r²SCAN+rVV10": 10.5, "HSE06-D3(BJ)": 11.51}}]}, "structures": {"about": "Positions in Å of the reacting groups and the atoms that hold them, with the vacuum along +z. The minima and saddles are r²SCAN+rVV10's. The slab is periodic in its plane, so two bonded atoms may be printed a cell apart.", "the path's start": "O70 9.74 6.45 15.13; Si72 8.85 7.82 16.11; Si79 11.32 6.41 14.88; F92 9.33 8.80 14.94; F93 8.10 8.98 16.96; F96 7.56 6.87 15.96; F98 9.80 7.37 17.35; H99 9.19 5.18 17.83; N100 9.30 4.60 17.00; H101 9.43 5.26 16.17; H102 10.14 4.03 17.09; H103 8.48 4.01 16.85", "the saddle": "O70 9.72 6.39 15.12; Si72 8.75 8.19 16.31; Si79 11.29 6.38 14.85; F92 9.39 8.93 15.08; F93 8.13 9.38 17.15; F96 7.51 7.27 16.03; F98 9.73 7.56 17.39; H99 9.18 5.22 17.80; N100 9.28 4.69 16.94; H101 9.44 5.45 16.07; H102 10.12 4.12 17.00; H103 8.47 4.10 16.78", "the path's end": "O70 9.72 6.43 15.08; Si72 8.58 8.83 16.69; Si79 11.31 6.38 14.89; F92 9.52 9.34 15.56; F93 7.99 10.05 17.48; F96 7.41 7.95 16.15; F98 9.41 7.98 17.72; H99 9.02 5.61 17.93; N100 8.75 5.14 17.08; H101 9.32 5.88 15.89; H102 9.05 4.17 17.13; H103 7.73 5.12 17.03"}, "notes_on_the_results": {"doubts": ["This is one patch of 1.5 nm² of one glass, whose sites differ from each other and from other patches'. It has strained small rings, and hollows about 5 Å deep. Its highest filled level lies at its back.", "At the path's start F98–H99 parted already. No saddle was located for that, and one may lie higher.", "One of the potential's lowest adsorbed complexes reacted as DFT relaxed it, by this step or another, so there may be a way with no barrier."]}, "run_times": ["search for the lowest product with the learned potential PET-MAD and D3(BJ), 3 runs (97 to 103 atoms): 284 to 598 s each on 16 vCPUs (AMD EPYC, Intel Xeon).", "relaxations with the learned potential PET-MAD and D3(BJ) (97 atoms): 411 s on 8 vCPUs (AMD EPYC).", "search for the step's paths with the learned potential PET-MAD and D3(BJ) (103 atoms): 4,912 s on 16 vCPUs (AMD EPYC).", "starts for a second search with the learned potential PET-MAD and D3(BJ) (103 atoms): 591 s on 8 vCPUs (AMD EPYC).", "searches for saddles and their ends with a learned potential, and not DFT (103 atoms): 120 s on one shared H100.", "single points on a second search's paths with the learned potential PET-MAD and D3(BJ) (103 atoms): 168 s on 4 vCPUs (AMD EPYC).", "first guesses at the step's saddles with the learned potential PET-MAD and D3(BJ) (99 atoms): 271 s on 16 vCPUs (Intel Xeon).", "relaxations with a learned potential, and not DFT (94 atoms): 33 s on one shared H100.", "checks of the proposed structures with the learned potential PET-MAD and D3(BJ) (99 atoms): 48 s on 8 vCPUs (Intel Xeon).", "search for adsorbed complexes with the learned potential PET-MAD and D3(BJ), 2 runs (103 atoms): 667 to 689 s each on 16 vCPUs (AMD EPYC).", "single points of a molecule or a capped cluster in HSE06-D3(BJ), ωB97M-V, r²SCAN+rVV10, in a triple-zeta basis, in PySCF, 9 runs (2 to 15 atoms): 10 to 123 s each on 8 vCPUs (AMD EPYC, Intel Xeon).", "CCSD(T) of a molecule or a capped cluster in a triple-zeta basis, with MP2 in a quadruple-zeta one, in PySCF, 6 runs (2 to 9 atoms): 8 to 106 s each on 8 vCPUs (AMD EPYC, Intel Xeon).", "CCSD(T) of a molecule or a capped cluster in a triple-zeta basis, with MP2 in a quadruple-zeta one, in PySCF, 3 runs (15 atoms): 423 to 475 s each on 16 vCPUs (AMD EPYC)."]}